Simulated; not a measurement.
{"formula": "Ca2BiIrO8", "space_group": "Cmmm", "property": "Seebeck coefficient against doping and temperature", "of": {"carriers": "holes"}, "method": {"name": "Boltzmann equation at a constant relaxation time, on r²SCAN's bands with spin–orbit coupling", "program": "The DFT code and BoltzTraP2 26.3.1", "known_error": "In our tests on 18 doped crystals with gaps under 1 eV in r²SCAN, it missed 76 measured coefficients by 24 μV/K in the median, and nine in ten by under 100."}, "notes": ["BoltzTraP2 interpolated the bands from 141 k-points that symmetry leaves distinct, and misses further points near the edges by about 1 meV.", "The undoped values hang on the gap, and the coefficient above all on the assumption that electrons and holes have the same relaxation time. At 300 K they hold only for a perfect crystal, since a real one's defects can outnumber so few carriers.", "Each mass is that of one parabolic band with as many holes and the same conductivity or Seebeck coefficient. Those are of the holes alone, and count the undoped crystal's own among them.", "The values without an axis are for grains of all orientations side by side.", "While one sign of carrier conducts, the coefficient depends on how the relaxation time changes with energy, and not on its length. The second set of values has scattering in proportion to the density of states, which in doped crystals missed measurements by more, nearly always falling short, and sometimes had the wrong sign.", "The highest power factor is sought among the dopings of 10¹⁷ to 10²¹ per cm³ that give the coefficient the carriers' own sign, and leave the Fermi level within 0.5 eV of the gap.", "Doping only moves the Fermi level in the static crystal's bands, which is crude at 10²¹ per cm³. Phonon drag and polarons are left out, and whether the crystal can be so doped or so heated isn't calculated."], "caution": "Some of these results are doubtful; see the notes after them.", "structure": {"cell": {"a": 7.019, "b": 7.233, "c": 6.576}, "sites": [["Ca", "4k", 0, 0, 0.2511], ["Bi", "2b", 0.5, 0, 0], ["Ir", "2c", 0.5, 0, 0.5], ["O", "4g", 0.2117, 0, 0], ["O", "4h", 0.2445, 0, 0.5], ["O", "8n", 0, 0.3232, 0.2778]], "relaxed_in": "r²SCAN", "starting_structure": "a calculated one from the Alexandria database"}, "values": {"net_doping_per_cm3": [1e+18, 1e+19, 1e+20, 1e+21], "seebeck_coefficient_microvolt_per_K": {"300 K": [692, 498, 300, 111], "600 K": [260, 337, 347, 155], "900 K": [206, 213, 258, 177]}, "seebeck_coefficient_with_scattering_by_density_of_states_microvolt_per_K": {"300 K": [667, 472, 278, 103], "600 K": [360, 394, 333, 139], "900 K": [272, 274, 281, 157]}, "seebeck_coefficient_by_axis_microvolt_per_K": {"a": {"300 K": [700, 504, 306, 113], "600 K": [349, 395, 349, 152], "900 K": [254, 259, 280, 170]}, "b": {"300 K": [639, 459, 261, 76], "600 K": [-171, -39, 296, 149], "900 K": [-77, -64, 57, 192]}, "c": {"300 K": [692, 497, 300, 112], "600 K": [275, 349, 351, 160], "900 K": [217, 224, 266, 182]}}, "conductivity_over_relaxation_time_1e18_per_ohm_m_s": {"300 K": [0.012, 0.12, 1.2, 12], "600 K": [0.21, 0.26, 1.1, 10], "900 K": [1.2, 1.3, 1.7, 8.7]}, "conductivity_over_relaxation_time_by_axis_1e18_per_ohm_m_s": {"a": {"300 K": [0.017, 0.17, 1.7, 18], "600 K": [0.28, 0.36, 1.7, 16], "900 K": [1.7, 1.7, 2.4, 13]}, "b": {"300 K": [0.0024, 0.023, 0.23, 1.6], "600 K": [0.068, 0.065, 0.17, 1.4], "900 K": [0.36, 0.35, 0.36, 1.3]}, "c": {"300 K": [0.016, 0.15, 1.6, 15], "600 K": [0.28, 0.34, 1.5, 14], "900 K": [1.7, 1.7, 2.3, 12]}}, "undoped_seebeck_coefficient_microvolt_per_K": {"300 K": 283, "600 K": 249, "900 K": 205}, "undoped_seebeck_coefficient_with_scattering_by_density_of_states_microvolt_per_K": {"300 K": 343, "600 K": 354, "900 K": 271}, "undoped_seebeck_coefficient_by_axis_microvolt_per_K": {"a": {"300 K": 506, "600 K": 342, "900 K": 254}, "b": {"300 K": -455, "600 K": -184, "900 K": -78}, "c": {"300 K": 352, "600 K": 264, "900 K": 216}}, "undoped_conductivity_over_relaxation_time_1e18_per_ohm_m_s": {"300 K": 0.0011, "600 K": 0.21, "900 K": 1.2}, "undoped_conductivity_over_relaxation_time_by_axis_1e18_per_ohm_m_s": {"a": {"300 K": 0.0013, "600 K": 0.28, "900 K": 1.7}, "b": {"300 K": 0.00053, "600 K": 0.069, "900 K": 0.36}, "c": {"300 K": 0.0013, "600 K": 0.27, "900 K": 1.7}}, "undoped_carriers_of_each_sign_per_cm3": {"300 K": 6e+16, "600 K": 1.4e+19, "900 K": 1e+20}, "fermi_level_below_the_valence_band_top_eV": {"300 K": [-0.15, -0.09, -0.03, 0.06], "600 K": [-0.21, -0.19, -0.1, 0.04], "900 K": [-0.2, -0.19, -0.16, 0.0]}, "conductivity_mass_in_electron_masses": {"300 K": [2.4, 2.4, 2.4, 2.4], "600 K": [2.6, 2.6, 2.6, 2.7], "900 K": [3.1, 3.1, 3.1, 3.3]}, "seebeck_mass_in_electron_masses": {"300 K": [4.8, 4.8, 4.7, 4.1], "600 K": [3.7, 3.7, 3.7, 3.2], "900 K": [3.0, 3.0, 3.0, 2.7]}, "highest_power_factor_over_relaxation_time_1e10_W_per_m_K2_s": {"300 K": 16, "600 K": 26, "900 K": 27}, "doping_at_that_power_factor_per_cm3": {"300 K": 5e+20, "600 K": 7e+20, "900 K": 9e+20}, "seebeck_coefficient_at_that_power_factor_microvolt_per_K": {"300 K": 163, "600 K": 182, "900 K": 183}, "gap_of_these_bands_eV": 0.44}, "ground_state": {"method": "r²SCAN", "program": "dft", "energy_above_hull_meV_per_atom": 89, "magnetic_order": "none"}, "notes_on_the_results": {"notes": ["The undoped crystal's own electrons and holes change the coefficient by 10 μV/K or more up to 10¹⁹ per cm³ at 600 K and up to 10²⁰ at 900 K, and the second set's often at heavier doping and lower temperature too. Those values hang on the gap, and on giving electrons and holes the same relaxation time. r²SCAN usually makes a gap too narrow. HSE06 gives these bands a gap of 1.25 eV.", "The bands have a gap of 0.44 eV, against a gap of 0.43 eV without spin–orbit coupling.", "Within 0.3 eV of their top, the valence bands have maxima at the zone-boundary point k = (0.5, 0.5, 0) (2 valleys) and at Γ (one valley, 0.26 eV lower). Here k is in the reciprocal axes of the conventional cell. Valleys with a barrier of under 15 meV between them count as one.", "The remaining notes are on the crystal's structure and ground state.", "In r²SCAN, a gap as narrow as this crystal's is often half the real one, or less."]}, "run_times": {"this_property": ["r²SCAN+SOC single point with band energies, 2 runs (12 atoms, 96 k-points): 26 s (bands at 50 k-points) and 37 s (bands at 131 k-points) on 16 vCPUs (Intel Xeon).", "BoltzTraP2, band interpolation and Boltzmann transport (12 atoms, 10 bands, 141 irreducible k-points): 2 s on 4 vCPUs (AMD EPYC).", "BoltzTraP2, band interpolation and search for valleys (12 atoms, 10 bands, 141 irreducible k-points): 1 s on 4 vCPUs (AMD EPYC).", "Together these used 17 vCPU-minutes."]}}